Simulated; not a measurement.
{"formula": "B6O", "space_group": "R-3m", "property": "point defect", "of": {"defect": "O vacancy"}, "method": {"name": "DD-RSH-CAM supercell at one k-point, with the atoms held where r²SCAN left them after a search in PBEsol, and corrected for its size", "program": "VASP 6.6.1, with our DFT code for the band gap and the permittivities, and pydefect 0.10.1 for the correction", "known_error": "Seven anion vacancies' levels were 0.2 eV from measured ones on average."}, "notes": ["Charges from +2 to −2 were calculated, in a supercell of 112 atoms whose images lie 10.3 Å apart. There, at one mean-value k-point, away from Γ, VASP relaxed 14 defect structures with PBEsol, and then, with r²SCAN, the best at each charge that the defect held. A relaxation stops, often at its first step in the second functional, once it is predicted to gain under 4 meV more in the first or 8 meV in the second, and that gain is counted. One that runs out of steps may have up to 50 meV left. The size correction (after Kumagai and Oba) uses a static permittivity of 6.2 to 6.3 by axis.", "In our tests on nine oxides of Zn, Cd or main-group metals, DD-RSH-CAM's gap was always wider than the measured one, by 0.7 eV on average. So this gap may be too wide, and levels may lie nearer one edge or both than is given.", "The remaining notes are on the crystal's structure and ground state.", "The gap in r²SCAN is typically 20 to 30% too narrow, by our tests."], "values": {"host_band_gap_eV": 3.14, "stable_charges": [0], "transition_levels": []}, "structure": {"cell": {"a": 5.372, "c": 12.28}, "sites": [["B", "18h", 0.1105, 0.8895, 0.3875], ["B", "18h", 0.1581, 0.8419, 0.1404], ["O", "6c", 0, 0, 0.1218]], "relaxed_in": "r²SCAN", "starting_structure": "a measured one from the Crystallography Open Database"}, "ground_state": {"method": "r²SCAN", "program": "our DFT code", "energy_above_hull_meV_per_atom": 0, "magnetic_order": "none"}, "notes_on_the_results": {"notes": ["VASP then ran DD-RSH-CAM on two of the defect's structures and on the perfect cell, with the atoms held. Those are the states that were stable in r²SCAN or might become so, and the hybrid hasn't tested any other charge. The valence-band top is the perfect cell's highest level, moved by r²SCAN's step from its k-point to the true top, and the gap of 3.1 eV is DD-RSH-CAM's by our DFT code. DD-RSH-CAM's share of exact exchange falls from 100% at short range to 18% at long range, which is the inverse of the crystal's electronic permittivity, and is half way between at 0.3 Å.", "The defect is neutral at every Fermi level, with no level found in the gap. No positive state was found to be stable in the gap. No negative state was found to be stable in the gap.", "Counting from the valence-band top, the study from r²SCAN's energies, in HSE06's gap of 2.8 eV, has no level in the gap.", "At a charge of 0, its 3 nearest B (at first 1.49 Å away) move about 0.15 Å inwards."]}, "run_times": {"this_property": ["Our DFT code, r²SCAN DFPT permittivity and Born charges with their ground state (14 atoms, 175 k-points, further k-points of its own for the field's response): 17 s on 4 vCPUs (Intel Xeon 6975P-C).", "Our DFT code, RPA@r²SCAN dielectric matrix at one q-point with its ground state (14 atoms, 9 k-points, 918 empty bands, 150 eV screening cutoff): 4 s on 16 vCPUs (AMD EPYC).", "Our DFT code, DD-RSH-CAM single point (14 atoms, 108 k-points): 14 s on 16 vCPUs (AMD EPYC).", "Our DFT code, DD-RSH-CAM's screened stand-in single point with band energies (14 atoms, 108 k-points, bands at 2 k-points): 27 s on 16 vCPUs (AMD EPYC).", "Our DFT code, r²SCAN single point (14 atoms, 108 k-points): 3 s on 4 vCPUs (AMD EPYC 9R45).", "Our DFT code, HSE06 single point with band energies (14 atoms, 108 k-points, bands at 2 k-points): 18 s on 16 vCPUs (AMD EPYC).", "Our DFT code, r²SCAN single point with band energies (14 atoms, 6×6×6 k-mesh, bands at 4 k-points): 3 s on 4 vCPUs (AMD EPYC 9R45).", "Our DFT code, r²SCAN DFPT Γ-point phonons, permittivity and Born charges with their ground state (14 atoms, 175 k-points, further k-points of its own for the field's response): 12 s on 16 vCPUs (AMD EPYC).", "pydefect, finite-size charge corrections, 14 runs: 2 to 3 s each on 4 vCPUs, summing to 34 s.", "Its runs, timed or not, include those on the perfect crystal, and the semilocal search for the defect's structures."]}}